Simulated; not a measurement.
{"formula": "Be2SiO4", "space_group": "R-3", "property": "relaxed structure and ground state", "method": {"name": "BEEF-vdW", "program": "VASP 6.6.1", "in_general": "The crystal is relaxed with density functional theory in VASP, a plane-wave PAW code, using BEEF-vdW, a nonlocal van der Waals functional that was trained on molecules, solids and surfaces, with spin. DFT starts from a learned potential's guess (PET-MAD or PET-OMat) where that lies near the starting structure, and from the starting structure too where the guess goes far. A few collinear magnetic orders are tried wherever a moment survives, and the relaxation keeps the starting symmetry unless such an order lowers it. All this is at 0 K, for perfectly ordered crystals, without zero-point energy, spin–orbit coupling or a Hubbard U. VASP gives the energies, forces and stresses, and our own optimiser moves the atoms and the cell, with the stress corrected for the finite cutoff."}, "structure": {"cell": {"a": 12.603, "c": 8.341}, "sites": [["Be", "18f", 0.0153, 0.2099, 0.4156], ["Be", "18f", 0.0169, 0.2114, 0.0846], ["Si", "18f", 0.0154, 0.2111, 0.75], ["O", "18f", -0.0004, 0.6665, 0.5833], ["O", "18f", 0.086, 0.2084, 0.5854], ["O", "18f", 0.088, 0.2095, 0.2499], ["O", "18f", 0.0867, 0.2092, 0.9147]], "relaxed_in": "BEEF-vdW", "starting_structure": "a measured one from the Crystallography Open Database", "before_relaxation": {"space_group": "R-3", "cell": {"a": 12.472, "c": 8.251}, "sites": [["Be", "18f", 0.0159, 0.2102, 0.4156], ["Be", "18f", 0.0178, 0.2119, 0.0846], ["Si", "18f", 0.016, 0.2116, 0.7499], ["O", "18f", 0.0001, 0.6672, 0.5834], ["O", "18f", 0.0866, 0.2089, 0.5849], ["O", "18f", 0.0885, 0.2097, 0.2497], ["O", "18f", 0.0878, 0.2101, 0.915]]}}, "values": {"volume_Å3_per_atom": 9.11, "density_g_per_cm3": 2.87, "formation_energy_eV_per_atom": -2.776, "band_gap_eV": 6.0, "least_direct_gap_eV": 6.04, "magnetic_order": "none"}, "measured": ["Measured at an unlisted temperature: a = 12.472 Å and c = 8.251 Å (Downs and Gibbs, American Mineralogist 72, 769, 1987; COD 9001088). The relaxed volume is 3.2% larger. In the measured cell, the relaxed fractional coordinates put every atom within 0.02 Å of its measured place."], "notes_on_the_results": {"notes": ["Relaxed Be₂SiO₄: space group R-3, 42 atoms in the primitive cell, 9.11 Å³ per atom, 2.87 g/cm³", "Neighbours: Be1 and Be2 have 4 O at 1.65 to 1.68 Å [BeO₄ tetrahedron, angles 108 to 114°]. Si has 4 O (3 at 1.64 and 1 at 1.65 Å) [SiO₄ tetrahedron]. O1, O2, O3 and O4 have 1 Si at 1.64 to 1.65 Å and 2 Be at 1.65 to 1.68 Å. The shortest Be–Be distance is 2.76 Å, Be–Si 2.79 Å and Si–Si 3.77 Å.", "Formation energy: −2.776 eV per atom, from hcp Be (space group P6_3/mmc), Si (space group Fd-3m) and O₂ molecules.", "Magnetism: no moments survive from a start with parallel spins.", "Band gap (BEEF-vdW): 6.00 eV, indirect, from a point near k = (0, 0, 0.32) to Γ. At their nearest, the two edges' k-points lie 0.24 Å⁻¹ apart. The least direct gap is 6.04 eV, at Γ. Here k is in the reciprocal axes of the conventional cell."]}, "run_times": {"this_calculation": ["The learned potential PET-MAD, first guess at the structure, which DFT may not use (42 atoms): 22 s on 4 vCPUs (AMD EPYC).", "VASP, BEEF-vdW single point, 2 runs (42 atoms): 2.2 min (4×4×4 k-mesh) and 4.5 min (3×3×3 k-mesh, spin-polarised, light settings) on 32 vCPUs.", "The learned potential PET-OMat, finite-difference Hessian to precondition DFT's relaxation (42 atoms): 11 s on 4 vCPUs (Intel Xeon).", "VASP, BEEF-vdW relaxation (42 atoms, 3×3×3 k-mesh, 3 steps): 3.0 min on 32 vCPUs (AMD EPYC).", "VASP, BEEF-vdW single point with band energies (42 atoms, 3×3×3 k-mesh, bands at 61 k-points): 5.7 min on 32 vCPUs (AMD EPYC).", "Together these used 8.3 vCPU-hours."]}}